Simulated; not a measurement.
{"formula": "Rb3Y3ZrTe8", "space_group": "R-3m", "property": "orbital make-up of the electronic states", "method": {"name": "r²SCAN+rVV10, with Löwdin's projections of the states", "program": "our DFT code", "known_error": "In our tests on 61 crystals, our DFT code and VASP agreed within 0.05 eV on a centre and 1 point on a share nine times in ten, but another choice of orbitals often changes a share by 10 to 60% of itself, and typically moves a centre by 0.1 eV, or by 0.3 for an early metal's d and 0.7 for a metal's p."}, "notes": ["Our DFT code projects the states on free atoms' orbitals, made orthogonal by Löwdin's method, and our own script averages over energy, so counts and shares are approximate.", "A shell's centre is the mean energy of the middle 80% of its filled states, over all its element's atoms, and its marks are the means around their 10% and 90% points. Its count includes its share of the bonds, so a formally empty shell has one too.", "Energies are from the valence-band top, and states are counted down to −17 eV. A shell may have gaps between its marks, so its centre is a mean and needn't be a level. Weight in a distant band can pull a mark far out, and the centre too.", "The shares of the highest filled and the lowest empty state are means over any states that are degenerate with them. Those within 0.3 eV can differ, since a flatter band nearby can outweigh that state.", "The rest of the states lies in shells that aren't named, such as most elements' outer s, or in no orbital, as between the atoms. Most metals' empty p shells aren't projected on, so their neighbours' counts and shares take in part of that weight.", "The d shell of Y is wide enough to take in part of the neighbours' states, so its weight in the filled states can be too high.", "These states are calculated without spin–orbit coupling, which would split Rb 4p and Te 5p.", "The remaining notes are on the crystal's structure and ground state.", "Without spin–orbit coupling, a narrow gap in r²SCAN+rVV10 of a compound of Sb, Te, Hg or Tl can be too wide as well as too narrow.", "With spin–orbit coupling a gap in r²SCAN+rVV10 is usually too narrow, so it needn't be nearer the real one than the gap without."], "values": {"filled_shells": {"Rb 4p": {"electrons_per_atom": 6.0, "centre_eV": -11.38, "lower_mark_eV": -11.6, "upper_mark_eV": -10.9}, "Y 4d": {"electrons_per_atom": 1.8, "centre_eV": null, "lower_mark_eV": null, "upper_mark_eV": -1.2}, "Zr 4d": {"electrons_per_atom": 2.6, "centre_eV": null, "lower_mark_eV": null, "upper_mark_eV": -1.6}, "Te 5s": {"electrons_per_atom": 1.8, "centre_eV": -10.29, "lower_mark_eV": -11.0, "upper_mark_eV": -9.6}, "Te 5p": {"electrons_per_atom": 4.8, "centre_eV": -1.9, "lower_mark_eV": -3.1, "upper_mark_eV": -0.8}}, "shares_within_0.3_eV_of_the_valence_band_top_percent": {"Te 5p": 93, "Y 4d": 3, "Zr 4d": 2, "the rest": 2}, "shares_within_0.3_eV_of_the_conduction_band_bottom_percent": {"Zr 4d": 62, "Y 4d": 20, "Te 5p": 10, "Te 5s": 1, "the rest": 8}, "shares_of_the_highest_filled_state_percent": {"Te 5p": 99, "the rest": 1}, "shares_of_the_lowest_empty_state_percent": {"Zr 4d": 52, "Y 4d": 31, "Te 5p": 9, "Te 5s": 1, "the rest": 8}}, "structure": {"cell": {"a": 8.748, "c": 25.852}, "sites": [["Rb", "9d", 0.5, 0, 0.5], ["Y", "9e", 0.5, 0, 0], ["Zr", "3a", 0, 0, 0], ["Te", "6c", 0, 0, 0.2658], ["Te", "18h", 0.1605, 0.8395, 0.0654]], "relaxed_in": "r²SCAN+rVV10", "starting_structure": "a calculated one from the Alexandria database"}, "ground_state": {"method": "r²SCAN+rVV10", "program": "our DFT code", "energy_above_hull_meV_per_atom": 24, "magnetic_order": "none"}, "notes_on_the_results": {"notes": ["Part of Y 4d lies far down, among the s bands, which pull its lower mark down to −8.9 eV, and can pull its centre too, which comes out at −2.58 eV, so neither is given as a value.", "Part of Zr 4d lies far down, among the s bands, which pull its lower mark down to −6.5 eV, and can pull its centre too, which comes out at −2.39 eV, so neither is given as a value.", "The highest energy at which Rb 4p holds most of the states is −11.21 eV, and the next band begins 0.05 eV above that."]}, "run_times": {"this_property": ["Our DFT code, r²SCAN+rVV10 single point with density of states (15 atoms, 4×4×4 k-mesh, 8×8×8 k-mesh for the density of states): 70 s on 16 vCPUs (Intel Xeon)."]}}